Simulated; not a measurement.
{"formula": "Cs2KInAs2", "space_group": "Ibam", "property": "Bader charges", "method": {"name": "r²SCAN+rVV10, with Bader's analysis of the density", "program": "our DFT code", "known_error": "In our tests on over 100 crystals, our DFT code's and VASP's mean charges of an element differed by 0.01 e in the median, and by about 0.3 e at most, in perchlorates, where our DFT code's match a calculation with all the electrons."}, "notes": ["A Bader charge is not an oxidation state: in a salt it's usually smaller, and in an alloy it also counts how the atoms share the space.", "Our own script averages the atoms' charges, and gives any maximum of the density on a bond between two like atoms of a non-metal or metalloid to those atoms.", "The remaining notes are on the crystal's structure and ground state.", "The gap in r²SCAN+rVV10 is typically 20 to 30% too narrow, by our tests."], "structure": {"cell": {"a": 7.565, "b": 16.085, "c": 7.07}, "sites": [["Cs", "8j", 0.2511, 0.3241, 0], ["K", "4a", 0, 0, 0.25], ["In", "4b", 0.5, 0, 0.25], ["As", "8j", 0.193, 0.5928, 0]], "relaxed_in": "r²SCAN+rVV10", "starting_structure": "a calculated one from the Open Quantum Materials Database"}, "values": {"mean_charges_e": {"Cs": 0.7, "K": 0.72, "In": 0.64, "As": -1.38}, "mean_basin_volumes_Å3": {"Cs": 42.1, "K": 21.4, "In": 22.4, "As": 43.2}}, "ground_state": {"method": "r²SCAN+rVV10", "program": "our DFT code", "energy_above_hull_meV_per_atom": 0, "magnetic_order": "none"}, "run_times": {"this_property": ["Our DFT code, r²SCAN+rVV10 single point with Bader charges (12 atoms, 96 k-points): 25 s on 4 vCPUs (AMD EPYC)."]}}